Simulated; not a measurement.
{"property": "formation energy and charge levels of a defect in a 2D semiconductor or insulator", "host": "monolayer MoS₂ (2H)", "formula": "MoS2", "defect": "Li on a site of Mo", "symbol": "Li_Mo", "series": ["Atoms on a site of Mo, in monolayer MoS₂, with what is put in changing", "Monolayers with Li on the site of a cation, with the host changing"], "method": "Plane-wave PAW DFT in our DFT code, on a free-standing monolayer that repeats only in its plane, with no symmetry and no vibrations. r²SCAN+rVV10 made 72 rough relaxations in a cell of 48 sites at one k-point, from different sites, remade bonds, random moves and net spins, and from the lowest neutral shapes among 120 relaxations in a learned potential. The search had no starts from the learned potential PET-MAD. In 3,051 other cases its starts gave a neutral form over 0.1 eV (4% of a typical gap) below the other first starts' in 1.0%, and such a form of another defect in 2.4%. That test covered only neutral states. r²SCAN+rVV10 relaxed the lowest few at each charge in the main cell of 108 sites at Γ, and HSE06, which has no dispersion here, relaxed the lowest few of those, and each charge's shape at the next. r²SCAN+rVV10 also tried HSE06's lowest. rev-vdW-DF2 relaxed only r²SCAN+rVV10's lowest, or failing that HSE06's. Each of these three functionals has its own lattice, which is held. Forces were brought under 0.025 eV/Å. The charges from −2 to +2 were tried. The screened hybrid is a single point on HSE06's structure. It is r²SCAN with a share of exact exchange that follows the sheet's calculated screening, from 6% at short range to 100% at long range. Spin–orbit coupling is only in the values that name it, which are single points with any moment along the normal. Each listed charge's lowest state in the main cell was tested by our DFT code's search for lower electronic states. A charged cell is corrected to a lone defect by our own form of the dielectric-slab correction (after Komsa and others, Phys. Rev. X 4, 031044), with r²SCAN+rVV10's static polarisabilities and the far atoms' potentials.", "lab_check_and_known_error": "This kind missed its lab check for levels, sites and ionisation energies, and passed it for the type of doping. The levels were measured by tunnelling in Mo and W dichalcogenides on substrates, while these sheets are free, and are themselves uncertain by 0.1 to 0.35 eV. With spin–orbit shifts added, HSE06's one-electron levels missed 21 measured depths by 0.30 eV on average (14% of the gap, against a mark of 10%), mostly by being shallower, and ordered 87% of clearly different pairs rightly. Its charge transition levels missed 12 by 0.29 eV (15%), the screened hybrid's by 0.27 (14%), and both ordered only 55% rightly. HSE06 had the measured type of doping in 24 of 26 cases, and the site, shape or spin in 10 of 14, some of them measured on thicker crystals, and two hosts' ionisation energies missed by 3% on average. Before doubtful measurements were set aside those were 25 of 29, 10 of 15 and, for three hosts, 6%. No formation energy was checked against a measurement. In r²SCAN+rVV10, and mostly in Mo and W dichalcogenides, a cell about twice as large moved formation energies and levels by 0.02 eV on average (under 1% of the mean energy or gap), though a shallow carrier's can move by 0.2. In that functional VASP repeated 49 formation energies to 0.02 eV on average (0.7% of their mean size), and 99 levels to under 0.01 eV (0.3% of the gap). In 59 cases from across this kind, a search with three times the starts found an HSE06 state that was over 0.1 eV lower (4% of a typical gap) at 10 of 195 charges, by up to 0.85 eV, though at none in a Mo or W dichalcogenide.", "definitions": "A defect counts as named while its guests stay near their sites and no other atom leaves its own by most of a bond. Other defects of the same atoms, such as swaps, weren't searched in full. Charge transition levels are thermodynamic, between the lowest shapes and spins found at each charge, and include the weakly screened energy of charging a sheet in vacuum. Of the band gaps, only the screened hybrid's and G₀W₀'s have that energy too, so a level just beyond another method's edge (a negative depth) can be inside a free sheet's gap. The screened hybrid's depths can be a few tenths of an eV too large, as its gap is mostly wider than G₀W₀'s and lacks spin–orbit coupling. A substrate or a dielectric would narrow the gap, and make donors and acceptors shallower. A carrier spreads over the cell if its mean weight on the outer half of the atoms is over 60% of that on all. A charge that is only such a carrier isn't counted, and a method that doesn't hold a charge has no value for its levels. A defect that is positive at mid-gap acts as a donor, and one that is negative as an acceptor, while a neutral one may still be a deep trap. There two charges are given where a level lies within 0.1 eV, and a neutral defect's spread carrier counts as given up. The screening length is 2π times the in-plane polarisability. One-electron levels are Kohn–Sham eigenvalues above that method's valence band, aligned by the far atoms with no charge correction. They're among the ten bands on either side of the last filled one, less those that spread over the cell. Without spin or spin–orbit coupling each holds two electrons. HSE06's solid reservoirs have r²SCAN+rVV10's cells, which are scaled to its own minimum unless they hold layers, chains or molecules. In a limit that is rich in one of the host's elements, the monolayer sets the other's, and no further compound is considered. A method in which the monolayer is unstable against its elements has no such limits. Heights count from the bent sheet, and nearest atoms are in Å from the defect's middle, with z along the normal. Moments are Hirshfeld's. A small v is a vacancy.", "notes": ["Li_Mo(-1) has another spin within 0.05 eV in HSE06, so its spin is undecided.", "At the charge +2, r²SCAN+rVV10 didn't hold a further hole at the defect.", "In HSE06 the charge -2 is stable over less than 0.15 eV, which is within the method's error."], "host_values": {"lattice_constants_Å": {"HSE06": [3.15], "r²SCAN+rVV10": [3.172], "rev-vdW-DF2": [3.17]}, "bonds_in_HSE06_Å": {"Mo–S": [2.39]}, "band_gap_eV": {"HSE06": 2.22, "screened hybrid": 2.75, "r²SCAN+rVV10": 1.77, "rev-vdW-DF2": 1.73, "r²SCAN+rVV10 with spin–orbit coupling": 1.73, "G₀W₀ from r²SCAN, on HSE06's structure": 2.49}, "valence_band_from_the_vacuum_eV": {"HSE06": -6.38, "screened hybrid": -6.66, "r²SCAN+rVV10": -6.16, "rev-vdW-DF2": -6.16, "r²SCAN+rVV10 with spin–orbit coupling": -6.12}, "static_screening_length_in_r²SCAN+rVV10_Å": 42.2, "formation_energy_eV_per_formula_unit": {"HSE06": -2.92, "r²SCAN+rVV10": -2.78, "rev-vdW-DF2": -2.68}}, "formation_energy_when_neutral_eV": {"from bcc Li and bcc Mo": {"HSE06": 5.25, "r²SCAN+rVV10": 4.64, "rev-vdW-DF2": 4.48}, "on the two limits": "They are lower bounds, since a guest's own compounds with the host's elements may form first, which can raise them by several eV.", "Mo-rich, with Li from bcc Li": {"HSE06": 5.25, "r²SCAN+rVV10": 4.64, "rev-vdW-DF2": 4.48}, "S-rich, with Li from bcc Li": {"HSE06": 2.33, "r²SCAN+rVV10": 1.86, "rev-vdW-DF2": 1.81}}, "charge_with_the_Fermi_level_at_mid_gap": {"HSE06": "0 or -1", "screened hybrid": "0 or -1", "r²SCAN+rVV10": "0 or -1", "rev-vdW-DF2": "0"}, "charges_stable_within_the_gap": {"HSE06": [1, 0, -1, -2], "screened hybrid": [1, 0, -1, -2]}, "charge_transition_levels": [{"transition": "(+1/0)", "from_the_vacuum_eV": {"HSE06": -6.13, "screened hybrid": -6.11, "r²SCAN+rVV10": -6.1, "rev-vdW-DF2": -6.07, "r²SCAN+rVV10 with spin–orbit coupling": -6.1}, "above_the_valence_band_eV": {"HSE06": 0.25, "screened hybrid": 0.55, "r²SCAN+rVV10": 0.06, "rev-vdW-DF2": 0.09, "r²SCAN+rVV10 with spin–orbit coupling": 0.03}, "below_the_conduction_band_eV": {"HSE06": 1.97, "screened hybrid": 2.21, "r²SCAN+rVV10": 1.71, "rev-vdW-DF2": 1.64, "r²SCAN+rVV10 with spin–orbit coupling": 1.7}}, {"transition": "(0/-1)", "from_the_vacuum_eV": {"HSE06": -5.19, "screened hybrid": -5.19, "r²SCAN+rVV10": -5.21, "rev-vdW-DF2": -5.19, "r²SCAN+rVV10 with spin–orbit coupling": -5.2}, "above_the_valence_band_eV": {"HSE06": 1.19, "screened hybrid": 1.47, "r²SCAN+rVV10": 0.95, "rev-vdW-DF2": 0.97, "r²SCAN+rVV10 with spin–orbit coupling": 0.92}, "below_the_conduction_band_eV": {"HSE06": 1.03, "screened hybrid": 1.28, "r²SCAN+rVV10": 0.82, "rev-vdW-DF2": 0.75, "r²SCAN+rVV10 with spin–orbit coupling": 0.81}}, {"transition": "(-1/-2)", "from_the_vacuum_eV": {"HSE06": -4.17, "screened hybrid": -4.16, "r²SCAN+rVV10": -4.17, "rev-vdW-DF2": -4.22, "r²SCAN+rVV10 with spin–orbit coupling": -4.17}, "above_the_valence_band_eV": {"HSE06": 2.21, "screened hybrid": 2.5, "r²SCAN+rVV10": 1.99, "rev-vdW-DF2": 1.94, "r²SCAN+rVV10 with spin–orbit coupling": 1.96}, "below_the_conduction_band_eV": {"HSE06": 0.02, "screened hybrid": 0.26, "r²SCAN+rVV10": -0.22, "rev-vdW-DF2": -0.21, "r²SCAN+rVV10 with spin–orbit coupling": -0.23}}], "agreement_of_the_methods": "HSE06, r²SCAN+rVV10 and rev-vdW-DF2 agree on the sign of the formation energy from the elements, and span 0.77 eV, or 15% of the largest. HSE06, screened hybrid, r²SCAN+rVV10 and rev-vdW-DF2 agree on its charge at mid-gap, though a level lies close to there. From the vacuum, the 4 functionals' (+1/0) levels span 0.06 eV, or 3% of HSE06's gap. From the vacuum, the 4 functionals' (0/-1) levels span 0.02 eV, or 1% of HSE06's gap. From the vacuum, the 4 functionals' (-1/-2) levels span 0.06 eV, or 3% of HSE06's gap.", "states": [{"charge": 1, "method": "HSE06", "net_spin_μB": 0, "structure": "One Li lies on a site of Mo, with 6 S at 2.50 Å and 6 Mo at 3.20 Å.", "Bader_charges_e": ["Li +0.87"], "one_electron_levels_in_the_gap_eV": {"HSE06": ["0.84 (×2): empty, 61% on Mo, 37% on S", "1.41: empty, 58% on Mo, 39% on S"], "r²SCAN+rVV10 with spin–orbit coupling": ["0.40 (×2): empty", "0.46 (×2): empty", "0.87 (×2): empty"]}, "charge_correction_eV": 0.71, "nearest_atoms": ["Li 0.00 0.00 -0.01", "S -1.69 -0.97 1.56", "S 0.00 1.95 1.56", "S 1.69 -0.97 1.56", "S 1.69 -0.98 -1.57", "S 0.00 1.96 -1.57", "S -1.69 -0.98 -1.57", "Mo 1.65 -2.74 -0.01", "Mo -1.65 -2.74 -0.01", "Mo -1.55 2.80 -0.01", "Mo 3.20 -0.06 0.00", "Mo 1.55 2.80 -0.01", "Mo -3.20 -0.06 -0.01"], "next_states_found": [{"higher_by_eV": {"HSE06": 0.36}, "net_spin_μB": 2, "structure": "One Li lies 0.14 Å sideways from a site of Mo, with 6 S at 2.44 (×2) and 2.47 (×4) Å and 6 Mo at 3.11 (×2), 3.16, 3.18 and 3.34 (×2) Å."}]}, {"charge": 0, "method": "HSE06", "net_spin_μB": 1, "structure": "One Li lies on a site of Mo, with 6 S at 2.49 (×4) and 2.52 (×2) Å and 6 Mo at 3.18 (×2), 3.20 (×3) and 3.22 Å.", "largest_moments_μB": ["Mo 0.31", "Mo 0.31", "Mo 0.12", "Mo 0.12"], "Bader_charges_e": ["Li +0.87"], "one_electron_levels_in_the_gap_eV": {"HSE06": ["0.01: up, filled, 90% on S, 7% on Mo", "0.38: up, filled, 61% on Mo, 37% on S", "1.05: up, empty, 59% on Mo, 39% on S", "1.38: up, empty, 57% on Mo, 40% on S", "0.00: down, filled, 90% on S, 7% on Mo", "1.09: down, empty, 60% on Mo, 38% on S", "1.19: down, empty, 62% on Mo, 35% on S", "1.71: down, empty, 60% on Mo, 38% on S"], "r²SCAN+rVV10 with spin–orbit coupling": ["0.01 (×3): filled", "0.33: filled", "0.61: empty", "0.64: empty", "0.73: empty", "0.91: empty", "1.13: empty"]}, "nearest_atoms": ["Li 0.00 0.00 0.00", "S 0.02 1.94 1.56", "S 0.02 1.94 -1.56", "S 1.69 -0.95 1.56", "S 1.69 -0.95 -1.56", "S -1.71 -0.98 -1.57", "S -1.70 -0.98 1.57", "Mo -1.50 2.81 0.00", "Mo 1.68 -2.70 0.00", "Mo 1.60 2.79 0.00", "Mo 3.21 0.00 0.00", "Mo -1.65 -2.74 0.00", "Mo -3.20 -0.06 0.00"], "next_states_found": [{"higher_by_eV": {"HSE06": 0.32}, "net_spin_μB": 3, "structure": "One Li lies 0.16 Å sideways from a site of Mo, with 6 S at 2.44 (×4) and 2.48 (×2) Å and 6 Mo at 3.05 (×2), 3.24 (×2) and 3.34 (×2) Å."}]}, {"charge": -1, "method": "HSE06", "net_spin_μB": 2, "structure": "One Li lies on a site of Mo, with 6 S at 2.49 Å and 6 Mo at 3.20 Å.", "largest_moments_μB": ["Mo 0.29", "Mo 0.29", "Mo 0.27", "Mo 0.27", "Mo 0.26", "Mo 0.26"], "Bader_charges_e": ["Li +0.87"], "one_electron_levels_in_the_gap_eV": {"HSE06": ["0.10 (×2): up, filled, 90% on S, 7% on Mo", "0.63 (×2): up, filled, 59% on Mo, 39% on S", "1.34: up, empty, 56% on Mo, 41% on S", "2.16: up, empty, 77% on Mo, 22% on S", "0.19 (×2): down, filled, 90% on S, 7% on Mo", "1.45 (×2): down, empty, 62% on Mo, 36% on S", "1.97: down, empty, 63% on Mo, 35% on S"], "r²SCAN+rVV10 with spin–orbit coupling": ["0.13 (×2): filled", "0.21 (×2): filled", "0.50: filled", "0.57: filled", "0.94: empty", "0.98 (×2): empty", "1.40: empty"]}, "charge_correction_eV": 0.8, "nearest_atoms": ["Li 0.00 0.00 0.00", "S -1.69 -0.98 1.55", "S -1.69 -0.98 -1.55", "S 1.69 -0.97 1.55", "S 0.00 1.95 1.55", "S 0.00 1.95 -1.55", "S 1.69 -0.97 -1.56", "Mo -3.20 -0.06 0.00", "Mo -1.55 2.80 0.00", "Mo 1.65 -2.74 0.00", "Mo 3.20 -0.06 0.00", "Mo -1.65 -2.75 0.00", "Mo 1.55 2.81 0.00"], "next_states_found": [{"higher_by_eV": {"HSE06": 0.0}, "net_spin_μB": 0, "structure": "One Li lies on a site of Mo, with 6 S at 2.48 (×2) and 2.50 (×4) Å and 6 Mo at 3.20 (×4) and 3.22 (×2) Å. Its moments are opposed (a broken-symmetry state), so this isn't a true gap between multiplets."}]}, {"charge": -2, "method": "HSE06", "net_spin_μB": 1, "structure": "One Li lies on a site of Mo, with 6 S at 2.48 Å and 6 Mo at 3.20 Å.", "largest_moments_μB": ["Mo 0.35", "Mo 0.34", "Mo 0.33", "Mo 0.32", "Mo -0.28", "Mo -0.28"], "Bader_charges_e": ["Li +0.88"], "one_electron_levels_in_the_gap_eV": {"HSE06": ["0.32: up, filled, 90% on S, 7% on Mo", "0.37: up, filled, 90% on S, 7% on Mo", "0.80: up, filled, 56% on Mo, 42% on S", "0.89: up, filled, 59% on Mo, 39% on S", "1.79: up, empty, 61% on Mo, 37% on S", "0.39 (×2): down, filled, 90% on S, 7% on Mo", "0.83: down, filled, 56% on Mo, 41% on S", "1.68: down, empty, 62% on Mo, 36% on S", "2.05: down, empty, 63% on Mo, 35% on S"], "r²SCAN+rVV10 with spin–orbit coupling": ["0.33: filled", "0.38 (×3): filled", "0.74: filled", "0.80: filled", "0.83: filled", "1.18: empty", "1.29: empty", "1.49: empty"]}, "charge_correction_eV": 3.14, "nearest_atoms": ["Li 0.00 0.00 -0.01", "S 0.01 1.93 1.54", "S 1.68 -0.96 1.54", "S 0.02 1.94 -1.55", "S 1.69 -0.96 -1.55", "S -1.68 -0.97 1.55", "S -1.68 -0.97 -1.57", "Mo 1.59 2.79 0.00", "Mo -3.19 -0.05 -0.01", "Mo 3.21 -0.02 0.00", "Mo -1.64 -2.74 -0.01", "Mo 1.68 -2.73 0.00", "Mo -1.53 2.82 0.00"], "next_states_found": [{"higher_by_eV": {"HSE06": 0.06}, "net_spin_μB": 3, "structure": "One Li lies on a site of Mo, with 6 S at 2.47 Å and 6 Mo at 3.20 Å."}]}], "lowest_neutral_shapes_of_the_search": [{"method": "r²SCAN+rVV10, roughly, in the small cell", "above_the_lowest_eV": 0.0, "net_spin_μB": 1, "structure": "One Li lies on a site of Mo, with 6 S at 2.49 Å and 6 Mo at 3.19 (×4) and 3.22 (×2) Å."}, {"method": "r²SCAN+rVV10, roughly, in the small cell", "above_the_lowest_eV": 0.87, "net_spin_μB": 1, "structure": "One Li lies 0.51 Å sideways from a site of Mo, with 6 S at 2.37 Å and 4 Mo at 2.80 (×2), 3.27 and 3.29 Å. Of the host's atoms, these have drawn together: S–S from 3.11 to 2.10 Å."}], "run_times": ["r²SCAN+rVV10 single point in our DFT code (48 atoms): 16 s on 4 vCPUs (AMD EPYC).", "r²SCAN+rVV10 rough relaxations of the search, up to eight in turn, in our DFT code, 22 runs (48 atoms): 60 to 1,560 s each on 4 vCPUs (AMD EPYC, AMD EPYC 9755).", "relaxations with a learned potential, and not DFT (48 atoms): 8 s on one shared H100.", "r²SCAN+rVV10 single point in our DFT code, 6 runs (108 atoms): 25 to 127 s each on 16 vCPUs (AMD EPYC, AMD EPYC 9755, Intel Xeon 6975P-C).", "r²SCAN+rVV10 relaxation in our DFT code, 13 runs (108 atoms): 67 to 290 s each on 16 vCPUs (AMD EPYC 9755, Intel Xeon 6975P-C).", "HSE06 single point in our DFT code (108 atoms): 13 s on one H200.", "HSE06 relaxation in our DFT code, 10 runs (108 atoms): 13 to 27 s each on one H100.", "HSE06 search for a lower electronic state in our DFT code, 4 runs (108 atoms): 30 to 37 s each on one H100.", "r²SCAN+rVV10 search for a lower electronic state in our DFT code, 5 runs (108 atoms): 290 to 1,240 s each on 16 vCPUs (AMD EPYC 9755, Intel Xeon 6975P-C).", "screened hybrid single point in our DFT code (108 atoms): 22 s on one H200.", "screened hybrid single point with a search for a lower electronic state in our DFT code, 4 runs (108 atoms): 30 to 85 s each on one H100.", "rev-vdW-DF2 single point in our DFT code (108 atoms): 21 s on 16 vCPUs (AMD EPYC).", "rev-vdW-DF2 relaxation with a search for a lower electronic state in our DFT code, 4 runs (108 atoms): 82 to 383 s each on 16 vCPUs (AMD EPYC 9755, Intel Xeon Platinum 8488C).", "r²SCAN+rVV10 spin–orbit single point in our DFT code (108 atoms): 10 s on one H200.", "r²SCAN+rVV10 spin–orbit single point with a search for a lower electronic state in our DFT code, 4 runs (108 atoms): 16 to 36 s each on one H100."]}